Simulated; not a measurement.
{"formula": "InGa2CrS6", "space_group": "C2/c", "property": "lattice thermal conductivity", "of": {"temperature_K": 300}, "method": {"name": "the phonons' Boltzmann equation with three-phonon, four-phonon and isotope scattering but none by spins, and wave-like tunnelling between branches, on forces from r²SCAN", "program": "The DFT code, phono3py 4.13 and FourPhonon 1.3, with our own scripts for the force constants", "known_error": "In our test of r²SCAN near 300 K on 7 crystals with such strongly damped phonons, it was typically a factor of 1.4 from the measured value, and mostly too low. None of those was a metal or a magnet, or held hydrogen."}, "notes": ["The crystal is taken as perfectly ordered, and any mixing of its elements on one kind of site, as in a solid solution, would usually lower the conductivity, and greatly if their masses differ widely.", "The conductivity is a mean over directions, for the perfect lattice as it is at 0 K, whether or not that survives to this temperature.", "The force constants were fitted to the forces in 36 randomly displaced supercells, with Born charges found by perturbation theory with PBEsol+U, on the crystal as relaxed in that, with a U of 2.8 eV on Cr.", "The strongest bonds set the cubic forces' share, which says little of a loosely held atom.", "The carriers' medians are weighted by the heat that each mode carries, and that of the free path needn't be the product of the other two. These medians follow whichever modes still carry the heat, so more scattering can raise them.", "Branches are counted from the lowest at each wavevector.", "The phonons' mesh has 350 wavevectors, and a listed mode's share of the heat is that of all its equivalent wavevectors together. The modes nearest Γ also stand for the longer waves that the mesh misses, so their shares, and those of the lowest frequencies, depend on the mesh. The four-phonon rates are sampled at random, so the lifetime and share of a mode that is scattered mostly that way can be far off.", "Tunnelling between branches is in the conductivity, and is left out of the shares of the heat and of the medians.", "An element's sites are numbered in the order in which the structure lists them.", "The heat capacity and the diffusivity too are the vibrations' alone.", "Wavevectors q are in the reciprocal axes of the conventional cell.", "The remaining notes are on the crystal's structure and ground state.", "r²SCAN can choose the wrong magnetic order, or give one to a crystal that really has none."], "caution": "Some of these results are doubtful; see the notes after them.", "values": {"conductivity_W_per_m_K": 2.2, "conductivity_by_axis_W_per_m_K": {"a": 2.0, "b": 2.0, "c": 2.5}, "isotopically_pure_conductivity_W_per_m_K": 2.2, "conductivity_in_100_nm_grains_W_per_m_K": 1.2, "conductivity_by_axis_within_one_100_nm_grain_W_per_m_K": {"a": 1.1, "b": 1.1, "c": 1.5}, "frequency_below_which_heat_is_carried_in_100_nm_grains_cm-1": {"50%": 46, "90%": 174}, "percent_of_heat_by_the_lowest_three_branches_in_100_nm_grains": 61, "lattice_thermal_diffusivity_mm2_per_s": 1.2, "isochoric_heat_capacity_MJ_per_m3_K": 1.82, "heat_carriers": {"median_free_path_nm": 120, "median_speed_km_per_s": 3.0, "median_lifetime_ps": 33, "percent_of_heat_capacity_that_carries_half_the_heat": 0.16}, "frequency_below_which_heat_is_carried_cm-1": {"50%": 34, "90%": 111}, "percent_of_heat_by_frequency_cm-1": {"0 to 40": 63, "40 to 60": 16, "60 to 80": 5, "80 to 100": 4, "100 to 120": 2, "120 to 140": 1, "140 to 160": 2, "160 to 180": 1, "over 180": 5}, "percent_of_heat_by_branch": {"1": 19, "2": 38, "3": 22, "4": 3, "5": 1, "6": 1, "7 to 60": 16}, "modes_that_carry_the_most_heat": [{"branch": 3, "at": "q = (0, 1/5, 0)", "equivalent_wavevectors": 2, "frequency_cm-1": 34, "speed_km_per_s": 5.3, "lifetime_ps": 45, "percent_of_heat": 6.5}, {"branch": 3, "at": "q = (1/5, 0, 0)", "equivalent_wavevectors": 2, "frequency_cm-1": 31, "speed_km_per_s": 5.3, "lifetime_ps": 48, "percent_of_heat": 6.2}, {"branch": 2, "at": "q = (0, 1/5, 0)", "equivalent_wavevectors": 2, "frequency_cm-1": 21, "speed_km_per_s": 3.5, "lifetime_ps": 95, "percent_of_heat": 5.9}, {"branch": 3, "at": "q = (1/5, 0, −1/7)", "equivalent_wavevectors": 2, "frequency_cm-1": 49, "speed_km_per_s": 5.5, "lifetime_ps": 29, "percent_of_heat": 5.0}, {"branch": 2, "at": "q = (0, 0, 1/7)", "equivalent_wavevectors": 2, "frequency_cm-1": 25, "speed_km_per_s": 3.3, "lifetime_ps": 70, "percent_of_heat": 4.9}, {"branch": 2, "at": "q = (1/5, 1/5, 0)", "equivalent_wavevectors": 4, "frequency_cm-1": 25, "speed_km_per_s": 3.0, "lifetime_ps": 56, "percent_of_heat": 4.6}, {"branch": 2, "at": "q = (0, 1/5, 1/7)", "equivalent_wavevectors": 4, "frequency_cm-1": 32, "speed_km_per_s": 3.2, "lifetime_ps": 40, "percent_of_heat": 4.1}, {"branch": 2, "at": "q = (1/5, 1/5, −1/7)", "equivalent_wavevectors": 4, "frequency_cm-1": 33, "speed_km_per_s": 3.0, "lifetime_ps": 41, "percent_of_heat": 3.5}], "heat_capacity_weighted_anharmonic_linewidth_percent_of_frequency": 4.0, "that_linewidth_without_four_phonon_scattering_percent": 2.4, "cubic_forces_at_classical_thermal_displacements_percent_of_harmonic": 18, "four_phonon_percent_of_heat_carrying_phonons_scattering": 19, "tunnelling_percent_of_conductivity": 11}, "structure": {"cell": {"a": 11.912, "b": 10.943, "c": 6.369, "beta": 101.62}, "sites": [["In", "4e", 0, 0.2309, 0.25], ["Ga", "8f", 0.191, 0.0947, 0.8001], ["Cr", "4e", 0, 0.5887, 0.25], ["S", "8f", 0.1086, 0.4201, 0.1161], ["S", "8f", 0.1262, 0.2677, 0.6232], ["S", "8f", 0.132, 0.0765, 0.1128]], "relaxed_in": "r²SCAN", "starting_structure": "a calculated one from the Alexandria database"}, "ground_state": {"method": "r²SCAN", "program": "dft", "energy_above_hull_meV_per_atom": 48, "magnetic_order": "antiferromagnetic"}, "notes_on_the_results": {"notes": ["The forces are those of the antiferromagnetic state that was calculated, at 0 K. Its spins then have less symmetry than the crystal, so the fit averages the force constants over their domains, and misses the harmonic forces by 0.5%. Heat that the spins carry is left out, and so is their scattering of phonons. That scattering would lower the lattice's part, above all where the spins are disordered. In our test at 300 K, MnF₂, MnO and MnTe, and NiO and Fe₂O₃ with a U, came out at 0.7 to 1.4 times their measured conductivities, but Cr₂O₃ at 3.4 times.", "The conductivity would be 44% higher without four-phonon scattering, and unchanged in the relaxation-time approximation. The rise without four-phonon scattering is more than those collisions' share suggests, partly since it rests on modes with little other scattering, which are sampled coarsely.", "Our own correction for the longest sound waves, which phono3py's mesh samples poorly, gives 21% of the conductivity.", "The grains' walls are taken to scatter every phonon. The conductivity in grains includes 0.24 W/(m K) of tunnelling, which was calculated again with the walls' scattering added to the modes' widths. The values by axis within one grain include tunnelling.", "Tunnelling isn't calculated again for the mean values without four-phonon scattering and with one isotope of each element, but is held at 0.24 W/(m K).", "By the fitted force constants, the lowest optical mode at Γ is 59 cm⁻¹, with 56% of its kinetic energy on In, 24% on Ga and 20% on S (10% on S3); and the lowest mode of the waves that double the cell, at the zone-boundary point q = (1, 0, 0), is 36 cm⁻¹, with 70% of its kinetic energy on S (56% on S3 and 14% on S2) and 26% on In. Under 40 cm⁻¹ the fit can be off by tens of cm⁻¹, and can hide a weak instability. A mode can be low because its atoms are heavy, so these shares needn't show which atom is held most loosely.", "At 300 K its phonons are strongly damped. Heat then also shifts their frequencies, which is left out, and can change the value by a third or more.", "A separate calculation of its harmonic spectrum, by frozen waves, found no imaginary mode at its own wavevectors.", "The remaining notes are on the crystal's structure and ground state.", "Without a U, the gap in r²SCAN of a compound with moments on an open d shell can be several times too narrow."]}, "run_times": {"this_property": ["Drawing of randomly displaced supercells: 3 s on 4 vCPUs (AMD EPYC).", "r²SCAN single point, 40 runs (spin-polarised): from 30 s (120 atoms, 2 k-points) to 4.5 min (200 atoms, 2×2×2 k-mesh) on 16 vCPUs (AMD EPYC), summing to 55 min.", "PBEsol+U single point, 3 runs (40 atoms, spin-polarised): from 10 s (12 k-points) to 43 s (64 k-points) on 16 vCPUs (AMD EPYC), summing to 86 s.", "PBEsol+U relaxation (40 atoms, 30 k-points, spin-polarised, 7 steps): 44 s on 16 vCPUs (AMD EPYC).", "PBEsol+U single point with band energies, 4 runs (40 atoms, 48 k-points, spin-polarised): from 37 s (bands at 15 k-points) to 2.5 min (bands at 139 k-points) on 16 vCPUs (AMD EPYC), summing to 5.3 min.", "PBEsol+U DFPT permittivity and Born charges with their ground state (40 atoms, 32 k-points, further k-points of its own for the field's response, spin-polarised): 5.4 min on 16 vCPUs (AMD EPYC).", "phono3py and FourPhonon, phonon Boltzmann transport with three-phonon scattering and randomly sampled four-phonon processes, after a fit of force constants to given forces (20 atoms, 350 three-phonon q-points): 6.9 min on 16 vCPUs (AMD EPYC).", "Together these used 20 vCPU-hours."]}}